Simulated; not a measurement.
{"formula": "Nd3Ti3O8Se2", "space_group": "P2_1/m", "property": "orbital make-up of the electronic states", "method": {"name": "r²SCAN+U (U = 1.4 eV on Ti), with Löwdin's projections of the states", "program": "our DFT code", "known_error": "In our tests on eleven compounds of Cr to Ni, VASP's U, which acts on other orbitals than our DFT code's, gave the d states 1 to 9 points more of the valence edge, in one made the lowest empty state another band's, and moved the d states' centre up by up to 0.4 eV and the anion's p down by up to 0.6 in the five where those were compared, while another choice of orbitals often changes a share by 10 to 60% of itself."}, "notes": ["Our DFT code projects the states on free atoms' orbitals, made orthogonal by Löwdin's method, and our own script averages over energy, so counts and shares are approximate.", "A shell's centre is the mean energy of the middle 80% of its filled states, over all its element's atoms, and its marks are the means around their 10% and 90% points. Its count includes its share of the bonds, so a formally empty shell has one too.", "What a shell has below the lowest energy that is counted, as in the 2s bands of N, O and F, is left out, so its count can be short.", "Energies are from the valence-band top, and states are counted down to −12 eV. A shell may have gaps between its marks, so its centre is a mean and needn't be a level. Weight in a distant band can pull a mark far out, and the centre too.", "The U lowers the filled states of the shell that it acts on and raises the empty ones, so these figures depend on its size.", "The shares of the highest filled and the lowest empty state are means over any states that are degenerate with them. Those within 0.3 eV can differ, since a flatter band nearby can outweigh that state.", "The rest of the states lies in shells that aren't named, such as most elements' outer s, or in no orbital, as between the atoms. Most metals' empty p shells aren't projected on, so their neighbours' counts and shares take in part of that weight.", "The d shell of Nd is wide enough to take in part of the neighbours' states, so its weight in the filled states can be too high.", "These states are calculated without spin–orbit coupling, which would split Se 4p.", "The remaining notes are on the crystal's structure and ground state.", "Nd is calculated as trivalent, with its 4f electrons held in the core, so their moment and levels are left out. Its PAW file is pslibrary's, regenerated with an added f projector that was set by agreement with VASP.", "r²SCAN+U can choose the wrong magnetic order, or give one to a crystal that really has none.", "A U can give moments to a compound with one d electron that really has none, as it does the metal SrVO₃, and VO₂, whose ions really pair."], "caution": "The crystal's structure or ground state is in some doubt; see the notes after the results.", "values": {"filled_shells": {"Nd 5d": {"electrons_per_atom": 1.3, "centre_eV": -4.29, "lower_mark_eV": -6.1, "upper_mark_eV": -2.0}, "Ti 3d": {"electrons_per_atom": 2.0, "centre_eV": -5.11, "lower_mark_eV": -6.7, "upper_mark_eV": -0.8}, "O 2p": {"electrons_per_atom": 4.9, "centre_eV": -4.93, "lower_mark_eV": -6.5, "upper_mark_eV": -3.4}, "Se 4p": {"electrons_per_atom": 4.7, "centre_eV": -2.45, "lower_mark_eV": -4.1, "upper_mark_eV": -1.6}}, "shares_within_0.3_eV_of_the_valence_band_top_percent": {"Ti 3d": 84, "O 2p": 13, "Nd 5d": 1, "the rest": 1}, "shares_within_0.3_eV_of_the_conduction_band_bottom_percent": {"Ti 3d": 84, "O 2p": 8, "Nd 5d": 5, "Se 4p": 1, "the rest": 2}, "shares_of_the_highest_filled_state_percent": {"Ti 3d": 84, "O 2p": 14, "Nd 5d": 1, "the rest": 1}, "shares_of_the_lowest_empty_state_percent": {"Ti 3d": 82, "Nd 5d": 10, "O 2p": 7, "the rest": 1}}, "structure": {"cell": {"a": 9.844, "b": 3.933, "c": 13.678, "beta": 111.51}, "sites": [["Nd", "2e", 0.1112, 0.25, 0.1627], ["Nd", "2e", 0.1815, 0.25, 0.5904], ["Nd", "2e", 0.3292, 0.25, 0.9166], ["Ti", "2e", 0.451, 0.25, 0.4046], ["Ti", "2e", 0.5484, 0.25, 0.2291], ["Ti", "2e", 0.7859, 0.25, 0.5996], ["O", "2e", 0.2503, 0.25, 0.4246], ["O", "2e", 0.3764, 0.25, 0.2487], ["O", "2e", 0.4049, 0.25, 0.7656], ["O", "2e", 0.5272, 0.25, 0.0844], ["O", "2e", 0.5716, 0.25, 0.5655], ["O", "2e", 0.6423, 0.25, 0.3838], ["O", "2e", 0.859, 0.25, 0.7402], ["O", "2e", 0.9152, 0.25, 0.5303], ["Se", "2e", 0.8201, 0.25, 0.9811], ["Se", "2e", 0.8652, 0.25, 0.2531]], "relaxed_in": "r²SCAN+U (U = 1.4 eV on Ti)", "starting_structure": "a calculated one from the Materials Project"}, "ground_state": {"method": "r²SCAN+U", "program": "our DFT code", "energy_above_hull_meV_per_atom": 0, "magnetic_order_without_4f_moments": "antiferromagnetic"}, "notes_on_the_results": {"notes": ["The remaining notes are on the crystal's structure and ground state.", "The electrons with a U may settle in several states, and this is the lowest that a search found in this cell."]}, "run_times": {"this_property": ["Our DFT code, r²SCAN+U single point with density of states (64 atoms, 48 k-points, 240-point k-mesh for the density of states, spin-polarised): 23 min on 32 vCPUs (Intel Xeon)."]}}